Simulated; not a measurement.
{"formula": "NaCaPaO4", "space_group": "Imma", "property": "Bader charges", "method": {"name": "r²SCAN, with Bader's analysis of the density", "program": "our DFT code", "known_error": "In our tests on over 100 crystals, our DFT code's and VASP's mean charges of an element differed by 0.01 e in the median, and by about 0.3 e at most, in perchlorates, where our DFT code's match a calculation with all the electrons."}, "notes": ["A Bader charge is not an oxidation state: in a salt it's usually smaller, and in an alloy it also counts how the atoms share the space.", "Our own script averages the atoms' charges, and gives any maximum of the density on a bond between two like atoms of a non-metal or metalloid to those atoms.", "The values leave out spin–orbit coupling.", "The remaining notes are on the crystal's structure and ground state.", "Few compounds of Pa have been made, so a missing competing phase is likelier than usual.", "Where empty 5f levels set the gap, that in r²SCAN can be far narrower than a hybrid functional's, and we haven't tested it against measurement.", "With spin–orbit coupling a gap in r²SCAN is usually too narrow, so it needn't be nearer the real one than the gap without."], "values": {"mean_charges_e": {"Na": 0.89, "Ca": 1.57, "Pa": 2.87, "O": -1.33}, "mean_basin_volumes_Å3": {"Na": 10.4, "Ca": 12.0, "Pa": 16.6, "O": 19.1}}, "structure": {"cell": {"a": 6.774, "b": 7.12, "c": 9.643}, "sites": [["Na", "4e", 0, 0.25, 0.6416], ["Ca", "4c", 0.25, 0.25, 0.25], ["Pa", "4a", 0, 0, 0], ["O", "8h", 0, 0.0257, 0.2149], ["O", "8i", 0.2048, 0.25, 0.0055]], "relaxed_in": "r²SCAN", "starting_structure": "a calculated one from the Alexandria database"}, "ground_state": {"method": "r²SCAN", "program": "our DFT code", "energy_above_hull_meV_per_atom": 72, "magnetic_order": "none"}, "run_times": {"this_property": ["Our DFT code, r²SCAN single point with Bader charges (14 atoms, 192 k-points): 32 s on 4 vCPUs (Intel Xeon)."]}}